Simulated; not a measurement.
{"formula": "Rb2BaOs2O7", "space_group": "I4/mmm", "property": "band gap", "method": {"name": "HSE06, without phonons or spin–orbit coupling", "program": "dft", "known_error": "In our one test on a magnet of a 4d or 5d metal HSE06's gap was about 2 eV wider than the measured one, and in 44 magnetic insulators of 3d metals it missed by 0.7 eV on average."}, "notes": ["Whether the gap is direct is judged in the zone of the magnetic cell, which is twice as large as the crystal's primitive cell and folds its bands.", "Spin–orbit coupling, which is left out, may change this gap.", "The remaining notes are on the crystal's structure and ground state.", "The magnetic orders were compared without spin–orbit coupling, which is strong on Os, and can change which is lowest.", "r²SCAN can choose the wrong magnetic order, or give one to a crystal that really has none."], "values": {"band_gap_eV": 2.03, "gap_type": "indirect", "least_direct_gap_eV": 2.27, "band_gap_with_spin_orbit_eV": null}, "structure": {"cell": {"a": 3.948, "c": 22.432}, "sites": [["Rb", "4e", 0, 0, 0.1919], ["Ba", "2a", 0, 0, 0], ["Os", "4e", 0, 0, 0.4063], ["O", "2b", 0, 0, 0.5], ["O", "4e", 0, 0, 0.3235], ["O", "8g", 0, 0.5, 0.0892]], "relaxed_in": "r²SCAN", "starting_structure": "a calculated one from the Open Quantum Materials Database"}, "ground_state": {"method": "r²SCAN", "program": "dft", "energy_above_hull_meV_per_atom": 25, "band_gap_eV": 0.72, "band_gap_with_spin_orbit_eV": 0.6, "magnetic_order": "antiferromagnetic"}, "notes_on_the_results": {"notes": ["HSE06 with spin–orbit coupling isn't set up here for magnets. The change that the coupling makes in r²SCAN would leave a gap of 1.91 eV, but what it does to this partly filled shell there needn't hold in HSE06."]}, "run_times": {"this_property": ["HSE06 single point with band energies (24 atoms, 20 k-points, bands at 7 k-points, spin-polarised): 56 s on 16 vCPUs (Intel Xeon)."]}}